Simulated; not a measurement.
{"fragment": "Ni(Me-amd)2", "formula": "NiC8H18N4", "covered_by": "CH3*, 10 in the cell, or 6.4 a nm²", "abbreviations": {"Me-amd": "N,N'-dimethylacetamidinate, C4H9N2"}, "face": "δ-Ni₂Si(100)", "about": "Part of a network of reactions for the thermal atomic layer deposition of Ni2Si on itself. The slab was cut from the crystal at rev-vdW-DF2's lattice (a = 5.016, b = 3.715, c = 7.040 Å), and is 6.9 Å thick, with its lowest 44% of atoms held and Ni outermost. In rev-vdW-DF2 it had the lowest surface energy, by only 1 to 3%, of 57 endings of 9 low-index faces that aren't polar, each in its smallest cell, at chemical potentials midway between those of the film's equilibria with its two neighbouring solids. In rev-vdW-DF2's tests of this slab with Cl, CO and an adatom, a finer k-mesh than the energies' moved an energy of adsorption by up to 0.007 eV (0.5%), a wider cell (where the site was the same) by 0.009 eV (0.7%), and more held layers by 0.07 eV (5.0%), where the percentages are of those energies' mean size. The film is taken to be this form of the crystal, though it may grow in another, or be amorphous.", "method": "Plane-wave PAW DFT in our DFT code. rev-vdW-DF2 made the structures and vibrations, from starts that learned potentials proposed, and r²SCAN+rVV10, optB88-vdW and RPBE are single points on those structures. optB88-vdW is close kin to rev-vdW-DF2, so their agreement shows little. RPBE has no dispersion, so it binds large fragments too weakly, to the slab and to each other. A star marks what is adsorbed. Energies are electronic, with no zero-point energy unless they say so. PET-MAD ran with D3 dispersion. The slab is Ni72Si36, with its lowest 48 atoms held, in a cell of 1.57 nm² by 25 Å, with a dipole correction. Its k-mesh is 2×2 shifted for structures and 2×2 shifted for energies, which are extrapolated from a Gaussian smearing of 0.2 eV. Each energy had a search for lower electronic states. rev-vdW-DF2's also tested for a magnet, and the other methods have spin only where it found one. In a bond or a structure the slab's atoms are marked (s) and the layer's (l), and z is from the slab's highest atom under the layer alone. Atoms count as bonded within 1.22 times the sum of their covalent radii plus 0.1 Å, and hollows of different stacking aren't told apart. Wavenumbers are with the slab held still, so by the reduced mass the stretch of a bond to one of its atoms is too low, by up to about half where that atom is much the lighter. The layer is held still too, so the stretch of a heavy atom's bond to one of its light atoms can be several times too low. The layer's copies are spectators, and whatever the equation names is added to them. Every structure has that same count, which stay whole on the slab but are arranged anew, and its energy is taken against the layer alone, as its own search arranged it, which needn't be the lowest way. What is added can squeeze the spectators into the rest of a small cell, which can cost more than on a wide face at this coverage. Only a metal atom that is added, bare or in a complex, may bond to spectators, and not if one of its ligands is their like. Any other bond to one counts as another species, and so as another step. Whether such a layer would form, or last at a process's temperature, isn't tested here.", "the_layer_alone_in_rev-vdW-DF2": {"copies_by_their_bonds": {"C to 1 Ni and 1 Si": 4, "C to 1 Ni and 1 Si; H to 1 Ni": 2, "C to 1 Ni": 2, "C to 2 Ni; H to 1 Ni": 2}}, "known_errors": ["Against 9 binding energies of H, O and small molecules on Ru, Rh and Ir, derived from measurements, the mean absolute error was 0.33 eV (29% of the mean size) in rev-vdW-DF2, 0.49 (43%) in r²SCAN+rVV10, 0.33 (29%) in optB88-vdW and 0.29 (25%) in RPBE. In rev-vdW-DF2, all of them were too strong. RPBE's error is mostly that of NH₃ and two alkanes, which it binds too weakly or not at all. In rev-vdW-DF2, 7 differences between them of over 0.2 eV (0.61 on average) were 25% off, and 100% had the right sign. So rev-vdW-DF2 missed our pass mark (0.2 eV and 25%, with differences under 50% off and 85% right in sign). Trends between faces are barely tested. No measured case had a halogen, a precursor or a large ligand, or was on Mo or a compound.", "In all 26 whole reactions that were checked against tabulated enthalpies (of metal halides, carbonyls and RuO₄), all four methods put the way from the gaseous precursor to the film too far uphill, by a mean 1.6 to 1.9 eV a molecule (47% to 57% of the mean size). Their spread doesn't show this error, and how it's shared among the steps is unknown.", "That check is of clean faces. Among spectators only two values were checked, water's binding among O on Ru and CO's barrier to burning among O on Rh (with 0.44 of a layer, against the measured 0.5), and the mean absolute error was 0.18 eV (20% of the mean size) in rev-vdW-DF2, 0.33 (37%) in r²SCAN+rVV10, 0.18 (21%) in optB88-vdW and 0.27 (30%) in RPBE. These are too few for a pass.", "A lower arrangement may exist. A fragment that is no step's reactant has seldom had such a start.", "Of 161 random states and tops on covered faces, a search twice as long from another seed found one lower by over 0.1 eV for 29 (18%), by 1.12 eV at most, and only a higher one for 25. It found one for 1 of the 2 that had none.", "In 14 random cases with no spin in the narrower cells, VASP's r²SCAN+rVV10 gave the saddles' heights over their two ends within 0.008 eV of this program's on average (1.0% of their mean size), and 0.04 eV at worst."], "search": "The learned potential PET-MAD relaxed 56 starts, and then 32 changes to the lowest. The starts brought the free molecule down onto the layer or into a hole in it, or took its poses from the clean face, so a lower form may lie behind a barrier. One more had DFT's state on the clean face, held while the spectators settled. Some were set aside, as it broke up (1 start). Another learned potential relaxed the lowest again. DFT relaxed 6 of the proposed structures.", "reaction": "Ni(Me-amd)2(g) → Ni(Me-amd)2*", "its_energy_eV": {"covered": {"rev-vdW-DF2": -1.71, "r²SCAN+rVV10": -1.98, "optB88-vdW": -2.15, "RPBE": 1.51, "range": "3.66 eV, 199% of their mean size (0.44 eV without RPBE)", "signs": "differ, but only by RPBE's"}, "clean": {"rev-vdW-DF2": -4.35, "r²SCAN+rVV10": -4.62, "optB88-vdW": -4.39, "RPBE": -1.92}}, "rise_from_the_clean_face_eV": {"rev-vdW-DF2": 2.64, "r²SCAN+rVV10": 2.64, "optB88-vdW": 2.24, "RPBE": 3.43, "range": "1.19 eV, 43% of their mean size (0.40 eV without RPBE)", "signs": "agree"}, "in_rev-vdW-DF2": {"bonded": "Ni to 3 Ni and 1 Si; N to 1 Ni (×2)", "bonded_on_the_clean_face": "Ni to 4 Ni and 1 Si; N to 1 Ni (×4)", "bonds_to_the_slab_Å": {"Ni1–Si(s)": [2.27], "Ni1–Ni(s)": [2.37, 2.38, 2.71], "N12–Ni(s)": [1.95], "N21–Ni(s)": [1.95]}, "own_bonds_Å": {"Ni1–N6": 1.98, "C2–N6": 1.45, "N6–C7": 1.32, "C7–C8": 1.51, "C7–N12": 1.35, "N12–C13": 1.46, "C17–N21": 1.45, "N21–C22": 1.35, "C22–C23": 1.51, "Ni1–N27": 1.92, "C22–N27": 1.32, "N27–C28": 1.45}, "bader_charge_e": -0.53, "bader_charges_e": {"Ni1": 0.34, "C2": 0.34, "N6": -1.11, "C7": 1.01, "C8": 0.01, "N12": -1.08, "C13": 0.32, "C17": 0.34, "N21": -1.09, "C22": 1.01, "C23": 0.01, "N27": -1.1, "C28": 0.35}, "work_function_eV": {"the_layer_alone": 4.21, "with_it": 3.52}, "wavenumbers_cm-1": "62 70 78 92 104 124 137 144 147 152 161 176 182 184 212 215 221 228 239 244 268 279 289 307 330 377 388 410 426 534 538 554 557 612 617 802 805 961 967 1000 1003 1023 1036 1065 1067 1075 1078 1103 1110 1132 1139 1143 1161 1340 1343 1360 1365 1378 1382 1408 1409 1414 1415 1416 1422 1430 1434 1441 1445 1448 1450 1457 1462 1515 1518 2861 2862 2874 2877 2915 2925 2927 2938 2943 2950 2973 2997 3006 3026 3034 3043 3051 3061", "to_the_nearest_spectators_Å": ["H16–H(l) 2.14", "H5–H(l) 2.17", "H29–H(l) 2.19"], "structure_Å": "Ni1 0.00 0.00 1.26; C2 -1.06 -1.46 3.72; H3 -0.76 -1.00 4.68; H4 -1.34 -2.51 3.91; H5 -1.95 -0.93 3.36; N6 -0.02 -1.34 2.70; C7 1.22 -1.70 2.98; C8 1.61 -2.28 4.32; H9 0.74 -2.72 4.82; H10 2.37 -3.07 4.20; H11 2.03 -1.52 4.98; N12 2.16 -1.49 2.03; C13 3.53 -1.36 2.50; H14 3.67 -0.43 3.09; H15 4.21 -1.32 1.64; H16 3.86 -2.20 3.14; C17 -3.56 1.39 2.50; H18 -4.23 1.39 1.63; H19 -3.83 2.26 3.13; H20 -3.77 0.48 3.09; N21 -2.20 1.42 2.01; C22 -1.24 1.68 2.92; C23 -1.59 2.29 4.26; H24 -2.12 1.57 4.90; H25 -0.69 2.62 4.79; H26 -2.25 3.16 4.12; N27 0.01 1.36 2.60; C28 1.10 1.55 3.54; H29 2.01 1.12 3.10; H30 1.30 2.62 3.74; H31 0.92 1.04 4.51; Ni(s) -0.66 -0.97 -1.19; Si(s) 0.57 0.92 -0.74; Ni(s) -1.83 1.02 0.14; Ni(s) 1.73 -1.20 0.15; H(l) 4.22 -3.64 1.60; H(l) -2.31 -1.98 1.50; H(l) 2.91 1.18 1.10"}, "notes_on_the_results": {"doubts": ["Ni(Me-amd)2*, with the layer, moves an atom of the slab by about 1.12 Å, so it doesn't simply lie on the face as that was cut."]}, "run_times": ["a search for a fragment's layers with the learned potential PET-MAD (204 atoms): 10,925 s on 16 vCPUs (AMD EPYC).", "anneals by molecular dynamics, and relaxations with a learned potential, and not DFT (148 atoms): 124 s on one shared H100.", "relaxations with a learned potential, and not DFT, 2 runs (148 to 179 atoms): 2 to 6 s each on one shared H100.", "rev-vdW-DF2 relaxation of a slab in our DFT code, 11 runs (148 to 179 atoms): 170 to 1,876 s each on 16 vCPUs (AMD EPYC, Intel Xeon).", "rev-vdW-DF2 single point on a slab in our DFT code, with a search for lower electronic states, 7 runs (148 to 179 atoms): 81 to 1,001 s each on 16 vCPUs (AMD EPYC).", "a search for a fragment's poses with the learned potential PET-MAD (139 atoms): 3,876 s on 16 vCPUs (AMD EPYC).", "a search for a fragment's poses among spectators with the learned potential PET-MAD, 2 runs (179 atoms): 2,476 to 3,103 s each on 16 vCPUs (AMD EPYC).", "a search for spectators' places around a held fragment with the learned potential PET-MAD (179 atoms): 279 s on 16 vCPUs (AMD EPYC).", "r²SCAN+rVV10 single point on a slab in our DFT code, with a search for lower electronic states, 4 runs (148 to 179 atoms): 338 to 385 s each on 16 vCPUs (AMD EPYC).", "optB88-vdW single point on a slab in our DFT code, with a search for lower electronic states, 4 runs (148 to 179 atoms): 74 to 124 s each on 16 vCPUs (AMD EPYC).", "RPBE single point on a slab in our DFT code, with a search for lower electronic states, 4 runs (148 to 179 atoms): 54 to 100 s each on 16 vCPUs (AMD EPYC, Intel Xeon).", "rev-vdW-DF2 force constants of an adsorbate by finite differences in our DFT code, 6 runs (179 atoms): 1,215 to 1,921 s each on 16 vCPUs (AMD EPYC).", "rev-vdW-DF2 relaxation with a molecule's height held in our DFT code, with the learned potential PET-MAD choosing the steps, 2 runs (179 atoms): 1,045 to 1,140 s each on 16 vCPUs (AMD EPYC)."]}